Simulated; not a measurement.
{"formula": "BaGaO(BO3)", "space_group": "Pccn", "property": "spin–orbit splittings at the band edges", "method": {"name": "r²SCAN with spin–orbit coupling", "program": "dft", "known_error": "In our tests on 11 semiconductors with no atom heavier than tellurium, r²SCAN's split-off energies were typically 5% under the measured ones (in Carrier and Wei, arXiv:cond-mat/0403409), while its gaps are usually too narrow, and its spin splittings have had only one test against measurement (Sakano et al., arXiv:1205.3005)."}, "notes": ["The bands, and so the gap, were made self-consistent with spin–orbit coupling, with no atom moved.", "The crystal has an inversion, which with time reversal keeps every level twofold, so no band's spins are split.", "The remaining notes are on the crystal's structure and ground state.", "The gap in r²SCAN is typically 20 to 30% too narrow, by our tests."], "structure": {"cell": {"a": 9.36, "b": 15.805, "c": 5.94}, "sites": [["Ba", "8e", 0.1146, 0.1458, 0.1218], ["Ga", "8e", 0.2439, 0.5559, 0.1266], ["B", "8e", 0.0266, 0.6435, 0.8698], ["O", "8e", 0.0848, 0.6211, 0.0764], ["O", "8e", 0.0968, 0.6237, 0.6712], ["O", "8e", 0.1014, 0.1847, 0.6359], ["O", "8e", 0.2238, 0.0105, 0.8779]], "relaxed_in": "r²SCAN", "starting_structure": "a guess, made by putting other elements into another crystal's structure, and relaxing or resizing it with learned potentials"}, "values": {"r²SCAN_gap_without_the_coupling_eV": 4.62, "r²SCAN_gap_with_the_coupling_eV": 4.63, "valence_top_at": "Γ", "conduction_bottom_at": "Γ", "valence_spin_splitting_meV": 0, "valence_spin_splitting_coefficient_α_eV_Å": 0, "conduction_spin_splitting_meV": 0, "conduction_spin_splitting_coefficient_α_eV_Å": 0}, "ground_state": {"method": "r²SCAN", "program": "dft", "energy_above_hull_meV_per_atom": 2, "magnetic_order": "none"}, "notes_on_the_results": {"notes": ["Without the coupling, neither edge is a threefold level that lies clear of the other bands, so no split-off energy is given."]}, "run_times": {"this_property": ["r²SCAN+SOC single point with band energies (56 atoms, 12 k-points, with a search for the band edges over many further k-points): 68 s on 16 vCPUs (AMD EPYC)."]}}